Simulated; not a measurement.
{"formula": "Sr6SeS5", "space_group": "C2/m", "property": "point defect", "of": {"defect": "Cl on S's site", "site": ["S", "4g", 0, 0.3333, 0]}, "method": {"name": "r²SCAN+rVV10 supercell at one k-point, searched from several starting structures in PBEsol, corrected for its size, and set against HSE06's band edges", "program": "VASP 6.6.1, with our DFT code for the band edges and the permittivity, and pydefect 0.10.1 for the correction"}, "notes": ["The remaining notes are on the crystal's structure and ground state.", "The gap in r²SCAN+rVV10 is typically 20 to 30% too narrow, by our tests."], "caution": "Some of these results are doubtful; see the notes after them.", "values": {"host_band_gap_eV": 3.35, "stable_charges": [1, 0], "transition_levels": [{"charges": "+1/0", "above_valence_band_eV": 3.3, "below_conduction_band_eV": 0.05, "kind": "shallow donor"}], "formation_energy_with_fermi_level_at_valence_band_top_eV": {"+1": -3.13, "0": 0.17}, "formation_energy_with_fermi_level_in_mid_gap_eV": -1.45, "growth_for_these_energies": {"favours_the_defect": "most", "chemical_potentials_from_elements_at_0_K_eV": {"Cl": -4.38, "S": -4.98}, "in_equilibrium_with": ["elemental Sr", "solid SrS from the Materials Project", "solid SrCl₂ from the Materials Project"]}}, "structure": {"cell": {"a": 7.416, "b": 12.844, "c": 7.414, "beta": 109.48}, "sites": [["Sr", "4i", 0.2543, 0, 0.7466], ["Sr", "8j", 0.2464, 0.3306, 0.7477], ["Se", "2a", 0, 0, 0], ["S", "2d", 0, 0.5, 0.5], ["S", "4g", 0, 0.3333, 0], ["S", "4h", 0, 0.1659, 0.5]], "relaxed_in": "r²SCAN+rVV10", "starting_structure": "a calculated one from the Alexandria database"}, "ground_state": {"method": "r²SCAN+rVV10", "program": "our DFT code", "energy_above_hull_meV_per_atom": 4, "magnetic_order": "none"}, "notes_on_the_results": {"notes": ["Charges from +1 to −1 were calculated, in a supercell of 48 atoms whose images lie 11.3 Å apart. There, at one mean-value k-point, away from Γ, VASP relaxed eleven defect structures with PBEsol, and then, with r²SCAN+rVV10, the best at each charge that the defect held. A relaxation stops, often at its first step in the second functional, once it is predicted to gain under 4 meV more in the first or 8 meV in the second, and that gain is counted. One that runs out of steps may have up to 50 meV left. The size correction (after Kumagai and Oba) uses a static permittivity of 10.3. Of three sites it is on the one that is lowest at a charge of +1, by 0.04 and 0.04 eV in PBEsol. Its other charges were started only there, and on another site its levels may differ.", "Aligned by the mean electrostatic potential, HSE06's valence-band top lies 0.38 eV below r²SCAN+rVV10's, and its conduction-band bottom 0.21 eV above r²SCAN+rVV10's, whose gap is 2.76 eV with the supercell's settings. Unless it is said below, a deep level stays put while those edges move, so its depth changes by that edge's shift.", "The level (+1/0) is shallow: no deeper state of its electron was found by a search that began in PBEsol, and a hydrogen-like model with a calculated band mass of 0.41 free-electron masses binds it by roughly 0.052 eV.", "At a charge of +1, it has 6 Sr at 3.14 Å, where S had 6 Sr at 3.02 Å.", "These energies put the crystal 4 meV per atom above its competing phases of other formulas, which is within the functional's error, so it is taken as level with them, which narrows the chemical potentials' range or fixes them.", "At a charge of −1 the extra electrons spread widely from each of the search's usual starting structures that settled in PBEsol, whose conduction band lies too low. So three distorted starting structures were relaxed again at a k-point where that band lies 0.40 eV higher. None gave a settled structure with those electrons localised in the gap. A DX centre isn't ruled out.", "Cl₂ is taken as no richer than at 1000 K and 1 bar, and all else is at 0 K. With the Fermi level less than 3.13 eV above the valence-band top its energy is below zero, so it would form until it had pushed the Fermi level back.", "Only the nearest neighbours are listed, so longer bonds may be left out. HSE06 often makes so wide a gap too narrow, by a few tenths of an eV or, in the widest, by over 2 eV, so levels may lie further from one edge or both than is given, and one just inside the true gap may be missed. The edges' error also passes into the formation energies of charged states, and of those with a shallow or localised carrier."], "on_the_method": {"known_error": "Twenty donors' levels were 0.15 eV from measured ones on average, but the seven deeper than 0.1 eV were 0.4 off and the worst 1.4; formation energies were 0.5 eV off for Schottky and Frenkel pairs, nearly all in halides, and a like calculation of neutral oxygen vacancies was 0.8 eV off."}}, "run_times": {"this_property": ["Our DFT code, r²SCAN single point, 2 runs (12 atoms): 9 s (3×3×3 k-mesh) and 21 s (5×5×5 k-mesh) on 4 vCPUs (AMD EPYC).", "Our DFT code, r²SCAN single point with band energies (12 atoms, 3×3×3 k-mesh, bands at 77 k-points): 9 s on 16 vCPUs (AMD EPYC).", "Our DFT code, r²SCAN single point with band energies, 2 runs (12 atoms, 3×3×3 k-mesh): 11 s (bands at 17 k-points) and 13 s (bands at 18 k-points) on 4 vCPUs (AMD EPYC).", "Our DFT code, HSE06 single point with band energies, 2 runs (12 atoms, 3×3×3 k-mesh): 45 s (bands at 3 k-points) and 54 s (bands at 1 k-point) on 16 vCPUs (AMD EPYC).", "Our DFT code, r²SCAN single point with band energies (12 atoms, 4×4×4 k-mesh, bands at 4 k-points): 11 s on 4 vCPUs (AMD EPYC).", "Our DFT code, r²SCAN DFPT Γ-point phonons, permittivity and Born charges with their ground state (12 atoms, 3×3×3 k-mesh, further k-points of its own for the field's response): 36 s on 16 vCPUs (AMD EPYC).", "pydefect, finite-size charge corrections, 10 runs: 1 to 3 s each on 4 vCPUs, summing to 22 s.", "Its runs, timed or not, include those on the perfect crystal, and any on an element, but not those behind its hull of competing phases."]}}